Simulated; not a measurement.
{"formula": "NbSe2", "space_group": "R3m", "property": "a calculation that gave no result", "of": {"calculation": "the phonons' Boltzmann equation", "settings": {"functional": "r2SCAN", "temperature": 300, "grain": 100}}, "method": {"name": "the phonons' Boltzmann equation, for the crystal as relaxed in r²SCAN+rVV10", "program": "dft"}, "notes": ["The remaining notes are on the crystal's structure and ground state.", "r²SCAN+rVV10 can give a metal moments that are too large, or that the real one lacks, and can choose the wrong order."], "caution": "The crystal's structure or ground state is in some doubt; see the notes after the results.", "structure": {"cell": {"a": 3.473, "c": 19.378}, "sites": [["Nb", "3a", 0, 0, 0], ["Se", "3a", 0, 0, 0.2474], ["Se", "3a", 0, 0, 0.4196]], "relaxed_in": "r²SCAN+rVV10", "starting_structure": "a measured one from the Crystallography Open Database"}, "ground_state": {"method": "r²SCAN+rVV10", "program": "dft", "energy_above_hull_meV_per_atom": 0, "magnetic_order": "ferromagnetic", "kind_of_order_is_decided_in_this_method": false}, "notes_on_the_results": {"notes": ["The conductivity isn't settled, since in 7 of the 64 pairs of displaced supercells the electrons settled with other magnetic moments than the crystal's at rest. The supercells have other k-points and another smearing than the ground state, which can change a metal's moments too.", "The remaining notes are on the crystal's structure and ground state.", "The magnetic order is undecided, since the lowest states are too close to rank with confidence.", "The gap depends on the order: in r²SCAN+rVV10 and on the same k-points, another state, with opposed spins and no net moment, has a gap of 0.26 eV."]}, "run_times": {"this_calculation": ["Drawing of randomly displaced supercells: 1 s on 4 vCPUs (Intel Xeon).", "r²SCAN+rVV10 single point, 132 runs (spin-polarised): from 33 s (18 atoms, 32 k-points) to 8.5 min (30 atoms, 80 k-points) on 16 vCPUs, summing to 5.3 h.", "Together these used 85 vCPU-hours."]}}